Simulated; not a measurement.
{"reaction": "[Ru(H₂O)₆]³⁺ + HO₂⁻ ⇌ [Ru(HO₂)(H₂O)₅]²⁺ + H₂O", "what": "Binding of HO₂⁻, to give Ru(III) with 1 × peroxide, at a net charge of +2", "ligand": {"name": "peroxide", "as_a_neutral_molecule": "H₂O₂", "SMILES_without_its_movable_protons,_and_with_its_donors_numbered": "[O-:1][O-:2]"}, "about": "An equilibrium in water at 25 °C and infinite dilution, of the sort that decides what wet etches, cleans and polishes dissolve and keep in solution. A complex here has one central atom, and is given in its lowest form found, with whatever number of bound waters that has. Ions and ligands are crossed to fill series, so many of these species would really precipitate, polymerise or react further, or form too slowly to be seen, and none of that is considered.", "series": ["Binding of HO₂⁻, to give M(III) with 1 × peroxide, at a net charge of +2", "Binding of L, with a charge of −1, to give Ru(III) with 1 × L, at a net charge of +2", "Binding of HO₂⁻, to give Ru(III) with n × peroxide, at a net charge of +3 − n"], "method": {"solvent": "There are two models of the water, both inside a continuum. The fuller one gives each solute 12 explicit outer waters, beyond any that are bound to its centre. The other has no outer waters. The continuum has no hydrogen bonds, and hydrates small or highly charged ions too weakly, so without outer waters a reaction that neutralises charge is often too favourable by many powers of ten.", "structures": "The learned potential OrbMol-v2, with a cheap continuum and corrections from DFT, searched the number of bound waters, the donors, the protons' places, the shape and the conformation. The lowest forms were then relaxed in B3LYP-D4 by PySCF, in C-PCM water with SMD's radii, with def2-SVP on H to F, def2-TZVP on heavier atoms (less the main groups' f functions), and diffuse functions on N, chalcogens and halogens. They were ranked by their free energy in ωB97M-V, the main method, less 8 kJ/mol for each bound water, which is our estimate of its gain from outer waters. The lowest was given outer waters, as were any close second and any likely form with one or two more bound waters, which may last only among outer ones. The lowest of those was then taken, by that method and the potential's vibrations, or by DFT's own where those were in doubt. It's used in every method. The model with no outer waters uses the form from which that cluster was begun, which needn't be its own lowest. Except under its clusters, a species is described below as it is with no outer waters.", "outer_waters": "The learned potential searched about 250 arrangements of the outer waters on that form, and B3LYP-D4 relaxed the whole of the likeliest cluster in which the solute keeps its protons and ligands. Its vibrations are from one-sided differences of DFT's forces, less the potential's estimate of their anharmonic error. A solute X has the chemical potential of X(H₂O)₁₂, less that of (H₂O)₁₂ at a twelfth of the liquid's concentration. One minimum so stands for the liquid's many arrangements. Bound waters may come off as it relaxes, which leaves more than 12 outer ones, and those further ones are subtracted at water's own chemical potential. The solute's conformation isn't searched again among the waters, so it may keep an inner hydrogen bond that they would really open. A free ligand, or an ion with only water's ligands, usually has the mean of two or three independent searches. Any CCSD(T) value with outer waters is ωB97M-V's, plus what CCSD(T) changes in the reaction without them, in which each proton is for this counted as H₃O⁺ less H₂O. There is none if a species has another form among the waters.", "free_energies": "All methods share the terms for nuclear motion: a rigid rotor with B3LYP-D4's unscaled harmonic vibrations, from differences of its forces, with Grimme's free-rotor entropy for modes under about 100 cm⁻¹. Small imaginary wavenumbers, which waters' nearly free turns often give, count as real. The terms include the spin's multiplicity and the symmetry number, which for a complex and its clusters is that of its donors on the nearest ideal polyhedron, halved if it's chiral and its ligand isn't. A linear complex has the whole molecule's, if that is larger. Other forms, conformers and orbital degeneracy aren't counted. Solutes are at 1 mol/L, and water is the pure liquid.", "energies": "Final energies are single points by PySCF, in the def2-TZVPD basis with density fitting, in SMD's continuum of water at 25 °C, with SMD18's radii for Br and I and at least 2 Å for each metal. Elements past Kr have def2's scalar-relativistic core potentials, and there is no other relativity, no spin–orbit coupling and no counterpoise correction. The second continuum is C-PCM, with 1.2 times the van der Waals radii (1.32 Å for H, and at least 2.4 Å for metals) and no surface tensions. The values in a vacuum are on the same structures. There most ions with two or more negative charges don't bind their last electrons, which only the basis holds in. Open shells are unrestricted. Several fillings of the centre's open shell were tried where its levels lie close.", "water": "With outer waters, a water molecule's chemical potential is the step from (H₂O)₁₂ to (H₂O)₁₃, by the means of about 16 searches of each. Without them, it's that of one molecule in the continuum, at 55.34 mol/L.", "properties": "Charges, spins and Wiberg's bond orders are of ωB97M-V's orbitals in SMD, in intrinsic atomic orbitals that are built on the free atoms' Hartree–Fock orbitals. The frontier levels are that calculation's too, where the lowest empty one is often a diffuse state, and the dipole is about the centre of mass.", "tests": "Of 464 species that were searched again with twice the starts, 13 came out over 14 kJ/mol lower with outer waters, which is 2.5 powers of ten in a constant, and 13 as much higher. The largest fall was 25 kJ/mol. Of 925 searches of outer waters on ions that had several, 1 ended over 25 kJ/mol above their middle one, or the lower of two. Such a stray is left out, but wouldn't be noticed in a complex with a ligand, which nearly always has only one. In 189 reactions with no outer waters, ωB97M-V/def2-QZVPPD was 2.9 kJ/mol from the main method on average (4.2% of their free energies' mean size). In 189 reactions with no outer waters, ωB97M-V by Psi4 was 0.9 kJ/mol from the main method on average (1.3% of their free energies' mean size).", "runs": "The runs below include those on rival forms, whose warnings needn't apply to the forms that are used."}, "results": [{"model": "with 12 outer waters", "equation": "[Ru(H₂O)₆]³⁺ + HO₂⁻ ⇌ [Ru(HO₂)(H₂O)₅]²⁺ + H₂O", "known_error": "Against 553 binding constants that were measured, or follow from measured constants, ωB97M-V's values with 12 outer waters were 2.5 powers of ten off on average (50% of their mean size), with a mean error of +1.8. The other methods' average misses were: PBE0-D3(BJ) 3.3, r²SCAN-D4 2.9, CCSD(T) 2.5 (on 131). Between like-charged cases that differ only in the ion or the ligand, the 2741 changes were off by 67% of their measured mean size, and 92% of the 1754 of a power of ten or more had the right sign. Within one oxidation state, the 2708 changes were off by 67% of their measured mean size, and 92% of the 1736 of a power of ten or more had the right sign. The check of ωB97M-V, whose marks were 2 powers of ten, 50% and 85%, was missed. For the 172 with a ligand that we class, like this one, as binding by two donors, the mean error was +2.3, with a standard deviation of 1.8. For the 51 with this case's charges, the mean error was +0.3, with a standard deviation of 2.1. Too few have this ion or this ligand to give an error for those.", "scatter": "Independent searches of one solute's outer waters scatter by about 6 kJ/mol, which here is a standard deviation of about 1.3 in the value.", "log₁₀ K of binding": {"ωB97M-V": 13.6, "PBE0-D3(BJ)": 14.0, "r²SCAN-D4": 15.6}, "agreement": "The 3 methods agree in sign, and span 2.0, or 15% of ωB97M-V's value. They share the structures and the model of the water, whose errors aren't in that spread."}, {"model": "with no outer waters", "equation": "[Ru(H₂O)₆]³⁺ + HO₂⁻ ⇌ [Ru(HO₂)(H₂O)₅]²⁺ + H₂O", "known_error": "Against 553 binding constants that were measured, or follow from measured constants, ωB97M-V's values with no outer waters were 9.3 powers of ten off on average (185% of their mean size), with a mean error of +9.3. The other methods' average misses were: PBE0-D3(BJ) 10.0, r²SCAN-D4 10.1, LC-ωPBE-D3(BJ) 10.4, CCSD(T) 9.1 (on 188). Between like-charged cases that differ only in the ion or the ligand, the 2741 changes were off by 121% of their measured mean size, and 93% of the 1754 of a power of ten or more had the right sign. Within one oxidation state, the 2708 changes were off by 120% of their measured mean size, and 93% of the 1736 of a power of ten or more had the right sign. The check of ωB97M-V, whose marks were 2 powers of ten, 50% and 85%, was missed. For the 172 with a ligand that we class, like this one, as binding by two donors, the mean error was +9.8, with a standard deviation of 4.6. For the 51 with this case's charges, the mean error was +10.5, with a standard deviation of 5.4. Too few have this ion or this ligand to give an error for those.", "log₁₀ K of binding": {"ωB97M-V": 29.2, "PBE0-D3(BJ)": 31.1, "r²SCAN-D4": 34.5, "LC-ωPBE-D3(BJ)": 28.5}, "agreement": "The 4 methods agree in sign, and span 6.0, or 21% of ωB97M-V's value. They share the structures and the model of the water, whose errors aren't in that spread.", "in_another_continuum": {"ωB97M-V in C-PCM": 42.7}}], "free_energy's_parts_kJ_per_mol": {"ωB97M-V energy in a vacuum": -1537.2, "ωB97M-V SMD solvation": 1367.8, "B3LYP-D4 nuclear motion, with spin and symmetry": 2.7, "total with no outer waters": -166.7, "ωB97M-V change to the model with outer waters": 88.9, "total with 12 outer waters": -77.8}, "species": [{"species": "[Ru(H₂O)₆]³⁺", "spin": "doublet", "spins_tried": ["doublet"], "ωB97M-V_⟨S²⟩": 0.752, "coordination_number": 6, "shape": "octahedral", "bonds_to_the_centre": [{"donor": "H₂O", "B3LYP-D4_lengths_Å": [2.025, 2.026, 2.033, 2.034, 2.084, 2.084], "ωB97M-V_bond_orders": [0.41, 0.41, 0.41, 0.41, 0.35, 0.35]}], "ωB97M-V_charges_e": {"Ru": 1.47, "H₂O, on average": 0.26}, "ωB97M-V_spin_on_the_centre": 0.92, "most_positive_proton": {"on": "O", "ωB97M-V_charge_e": 0.459, "B3LYP-D4_bond_length_Å": 0.975}, "ωB97M-V_levels_eV": {"highest filled": -10.667, "lowest empty": -1.834}, "ωB97M-V_dipole_D": 0.03, "ωB97M-V_SMD_solvation_energy_kJ_per_mol": -1990.6, "B3LYP-D4_zero_point_energy_kJ_per_mol": 409.2, "symmetry_number": 24, "searched": {"relaxations by the learned potential": 396, "constitutions ranked by DFT": 6, "forms that DFT began to relax": 10}, "its_clusters_with_outer_waters": [{"hydrogen_bonds_given_to_the_outer_waters": 12, "hydrogen_bonds_taken_from_them": 2, "ωB97M-V_charge_on_them_e": 0.99, "B3LYP-D4_bonds_to_the_centre_Å": {"H₂O": [2.018, 2.02, 2.039, 2.05, 2.105, 2.11]}, "ωB97M-V_chemical_potential_less_that_with_no_outer_waters_kJ_per_mol": -108.7}, {"hydrogen_bonds_given_to_the_outer_waters": 12, "hydrogen_bonds_taken_from_them": 2, "ωB97M-V_charge_on_them_e": 0.98, "B3LYP-D4_bonds_to_the_centre_Å": {"H₂O": [2.026, 2.027, 2.041, 2.057, 2.096, 2.103]}, "ωB97M-V_chemical_potential_less_that_with_no_outer_waters_kJ_per_mol": -104.3}, {"hydrogen_bonds_given_to_the_outer_waters": 12, "hydrogen_bonds_taken_from_them": 2, "ωB97M-V_charge_on_them_e": 1.02, "B3LYP-D4_bonds_to_the_centre_Å": {"H₂O": [2.021, 2.027, 2.031, 2.058, 2.094, 2.121]}, "ωB97M-V_chemical_potential_less_that_with_no_outer_waters_kJ_per_mol": -104.6}]}, {"species": "HO₂⁻", "spin": "singlet", "the_ligands'_movable_protons_are_on": {"O": 1}, "most_positive_proton": {"on": "O", "ωB97M-V_charge_e": 0.394, "B3LYP-D4_bond_length_Å": 0.971}, "ωB97M-V_most_negative_donor's_charge_e": -0.85, "ωB97M-V_levels_eV": {"highest filled": -8.121, "lowest empty": 1.699}, "ωB97M-V_dipole_D": 3.72, "ωB97M-V_SMD_solvation_energy_kJ_per_mol": -365.7, "B3LYP-D4_zero_point_energy_kJ_per_mol": 34.9, "symmetry_number": 1, "searched": {"relaxations by the learned potential": 88, "constitutions ranked by DFT": 1, "forms that DFT began to relax": 3}, "its_clusters_with_outer_waters": [{"hydrogen_bonds_given_to_the_outer_waters": 1, "hydrogen_bonds_taken_from_them": 5, "ωB97M-V_charge_on_them_e": -0.4, "ωB97M-V_chemical_potential_less_that_with_no_outer_waters_kJ_per_mol": -34.4}, {"hydrogen_bonds_given_to_the_outer_waters": 1, "hydrogen_bonds_taken_from_them": 5, "ωB97M-V_charge_on_them_e": -0.4, "ωB97M-V_chemical_potential_less_that_with_no_outer_waters_kJ_per_mol": -32.3}, {"hydrogen_bonds_given_to_the_outer_waters": 1, "hydrogen_bonds_taken_from_them": 4, "ωB97M-V_charge_on_them_e": -0.36, "ωB97M-V_chemical_potential_less_that_with_no_outer_waters_kJ_per_mol": -36.6}]}, {"species": "[Ru(HO₂)(H₂O)₅]²⁺", "spin": "doublet", "spins_tried": ["doublet"], "ωB97M-V_⟨S²⟩": 0.753, "coordination_number": 6, "shape": "octahedral", "opposite_each_other": ["H₂O and H₂O", "H₂O and H₂O", "H₂O and O of HO₂"], "bonds_to_the_centre": [{"donor": "O of HO₂", "B3LYP-D4_lengths_Å": [1.885], "ωB97M-V_bond_orders": [0.84]}, {"donor": "H₂O", "B3LYP-D4_lengths_Å": [2.062, 2.066, 2.095, 2.112, 2.125], "ωB97M-V_bond_orders": [0.36, 0.36, 0.34, 0.31, 0.28]}], "ωB97M-V_charges_e": {"Ru": 1.35, "HO₂": -0.39, "H₂O, on average": 0.21}, "ωB97M-V_spin_on_the_centre": 0.81, "the_ligands'_movable_protons_are_on": {"O": 1}, "most_positive_proton": {"on": "O", "ωB97M-V_charge_e": 0.451, "B3LYP-D4_bond_length_Å": 0.974}, "ωB97M-V_levels_eV": {"highest filled": -9.704, "lowest empty": -0.93}, "ωB97M-V_dipole_D": 7.72, "ωB97M-V_SMD_solvation_energy_kJ_per_mol": -957.6, "B3LYP-D4_zero_point_energy_kJ_per_mol": 381.4, "symmetry_number": 4, "searched": {"relaxations by the learned potential": 396, "constitutions ranked by DFT": 26, "forms that DFT began to relax": 10}, "B3LYP-D4_harmonic_wavenumbers_cm⁻¹": "38i 105 119 140 143 149 158 163 172 185 190 206 210 216 224 323 348 370 418 425 429 446 471 560 573 612 615 692 723 762 782 815 820 840 1314 1580 1591 1594 1597 1601 3596 3701 3706 3710 3717 3724 3755 3776 3780 3786 3799", "B3LYP-D4_atoms_Å": "Ru 0.000 0.000 0.000; O 0.133 -0.194 -1.870; O -1.085 0.132 -2.590; O 0.071 2.059 -0.083; O 2.110 -0.055 0.078; O -2.088 0.148 -0.085; O -0.092 -2.045 0.278; O -0.023 0.194 2.116; H -1.170 -0.629 -3.194; H -0.675 2.493 -0.535; H 0.886 2.437 -0.458; H 2.518 -0.596 -0.621; H 2.465 -0.401 0.916; H -2.567 -0.573 0.360; H -2.316 0.088 -1.036; H 0.717 -2.533 0.043; H -0.829 -2.497 -0.171; H -0.888 0.105 2.552; H 0.595 -0.369 2.614", "its_clusters_with_outer_waters": [{"hydrogen_bonds_given_to_the_outer_waters": 10, "hydrogen_bonds_taken_from_them": 4, "ωB97M-V_charge_on_them_e": 0.71, "B3LYP-D4_bonds_to_the_centre_Å": {"O of HO₂": [1.926], "H₂O": [2.041, 2.055, 2.106, 2.111, 2.124]}, "ωB97M-V_chemical_potential_less_that_with_no_outer_waters_kJ_per_mol": -60.5}], "the_first_cluster's_B3LYP-D4_atoms_Å": "Ru 0.000 0.000 0.000; O 0.337 0.322 -1.868; O -0.852 0.649 -2.647; O -0.196 2.009 0.388; O 2.086 0.140 0.373; O -2.071 -0.047 -0.382; O 0.126 -2.027 -0.198; O -0.297 -0.365 2.058; H -0.946 -0.134 -3.265; H -0.768 2.497 -0.281; H 0.681 2.481 0.440; H 2.657 -0.370 -0.271; H 2.285 -0.266 1.254; H -2.492 -0.953 -0.311; H -2.084 0.185 -1.337; H 0.985 -2.481 0.019; H -0.330 -2.492 -0.955; H -1.064 -0.989 2.227; H 0.503 -0.773 2.466; O -3.089 -2.488 -0.220; H -2.556 -2.905 -0.940; H -4.021 -2.600 -0.463; O 3.587 -1.396 -1.208; H 4.490 -1.139 -1.450; H 3.067 -1.474 -2.054; O -3.794 2.131 0.164; H -4.675 1.926 -0.186; H -3.303 1.283 0.128; O 2.317 2.903 0.449; H 2.534 1.946 0.466; H 2.634 3.255 1.295; O 1.872 -1.477 -3.258; H 1.402 -2.324 -3.244; H 1.264 -0.847 -2.800; O -1.183 -1.497 -4.203; H -0.434 -1.642 -4.802; H -1.994 -1.461 -4.774; O 2.451 -3.125 0.542; H 2.611 -4.075 0.444; H 3.054 -2.667 -0.092; O 2.171 -1.360 2.616; H 2.772 -1.376 3.376; H 2.363 -2.160 2.074; O -1.751 3.107 -1.441; H -1.593 2.392 -2.086; H -2.601 2.869 -1.004; O -3.417 -1.410 -5.736; H -3.766 -0.510 -5.838; H -4.151 -1.913 -5.347; O -2.350 -2.004 2.416; H -2.111 -2.806 2.905; H -2.618 -2.314 1.522; O -1.259 -3.205 -2.112; H -1.246 -2.648 -2.934; H -1.009 -4.102 -2.380"}], "run_times": ["a search by a learned potential (OrbMol-v2, with a cheap continuum), with single points by B3LYP-D4 in C-PCM water in PySCF, 5 runs (3 to 19 atoms): 18 to 279 s each on 8 vCPUs (AMD EPYC).", "relaxation of the likeliest forms by B3LYP-D4 in C-PCM water, in PySCF, 4 runs (19 atoms): 637 to 863 s each on 8 vCPUs (AMD EPYC).", "a search by a learned potential (OrbMol-v2, with a cheap continuum), with single points and forces by B3LYP-D4 in C-PCM water in PySCF, 3 runs (19 to 22 atoms): 160 to 431 s each on 8 vCPUs (AMD EPYC, Intel Xeon).", "relaxation of the likeliest forms by B3LYP-D4 in C-PCM water, in PySCF, 2 runs (3 atoms): 17 to 31 s each on 4 vCPUs (AMD EPYC).", "vibrations by B3LYP-D4 in C-PCM water, in PySCF, 2 runs (3 atoms): 5 to 7 s each on 4 vCPUs (AMD EPYC).", "def2-TZVPD single points in PySCF, in four functionals in SMD water, and in ωB97M-V also in C-PCM and a vacuum, 10 runs (3 to 19 atoms): 11 to 768 s each on 4 vCPUs (AMD EPYC, Intel Xeon).", "vibrations by B3LYP-D4 in C-PCM water, in PySCF, 2 runs (19 atoms): 349 to 388 s each on 16 vCPUs (AMD EPYC).", "a search of outer waters by a learned potential (OrbMol-v2, with a cheap continuum), 7 runs (39 to 55 atoms): 526 to 1,204 s each on 32 vCPUs (AMD EPYC).", "relaxation with outer waters by B3LYP-D4 in C-PCM water, in PySCF, 7 runs (39 to 55 atoms): 289 to 1,706 s each on 16 vCPUs (AMD EPYC, Intel Xeon).", "vibrations with outer waters by B3LYP-D4 in C-PCM water, in PySCF, 15 runs (39 to 55 atoms): 663 to 2,102 s each on 32 vCPUs (AMD EPYC, Intel Xeon).", "def2-TZVPD single points in PySCF, in three functionals in SMD water, 4 runs (55 atoms): 1,145 to 2,246 s each on 16 vCPUs (AMD EPYC).", "def2-TZVPD single points in PySCF, in three functionals in SMD water, 3 runs (39 atoms): 1,070 to 1,214 s each on 8 vCPUs (AMD EPYC)."]}